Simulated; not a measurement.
{"series": "Ions by the loss of SH from Al(SH)ₙ, in the gas", "what_changes": "the number of SH ligands, n", "about": "These values are gathered from the members' own records, and the series may have further members that aren't given here. A pair of members is compared in the methods that have both. The methods disagree on it if two put it in opposite orders, each by more than any stated margin, and it's otherwise too close to tell if one is within that margin. Signs are counted likewise. A percentage is null where the mean size is within the margin. Agreement between methods doesn't show that they're right.", "quantities": [{"quantity": "the threshold at 0 K of dissociative attachment, with the electron on what is lost, in eV", "methods_and_checks": ["A threshold is the least energy that an electron has to bring for the parts at rest, with no barrier or resonance calculated, and a negative one means that the step gives out energy. Single points in PySCF, in a triple-zeta basis with diffuse functions (quadruple zeta for CCSD(T)), on ωB97X-D3(BJ) structures, with a shared spin–orbit shift and, unless the value is vertical, zero-point energy. A member may never have been made. Each ion has the lowest form that any start reached. Other isomers weren't searched for, and may lie lower. Thresholds of attachment aren't checked against measurements."], "members": [{"member": "e⁻ + Al(SH) → Al + SH⁻", "ωB97M-V": 1.71, "PBE0-D3(BJ)": 1.64, "r²SCAN-D4": 1.6, "B2GP-PLYP-D3(BJ)": 1.68, "CCSD(T)": 1.64}, {"member": "e⁻ + Al(SH)2 → Al(SH) + SH⁻", "ωB97M-V": -0.14, "PBE0-D3(BJ)": 0.23, "r²SCAN-D4": 0.36, "B2GP-PLYP-D3(BJ)": 0.11, "CCSD(T)": -0.01}, {"member": "e⁻ + Al(SH)3 → Al(SH)2 + SH⁻", "ωB97M-V": 1.75, "PBE0-D3(BJ)": 1.65, "r²SCAN-D4": 1.61, "B2GP-PLYP-D3(BJ)": 1.72, "CCSD(T)": 1.72}], "agreement": {"margin": 0.05, "all methods": {"on_each_member's_sign": {"agree": 2, "disagree": 1}, "on_each_pair's_order": {"agree": 2, "disagree": 0, "too_close_to_tell": 1}}, "PBE0-D3(BJ) against ωB97M-V": {"on_each_member's_sign": {"agree": 2, "disagree": 1}, "on_each_pair's_order": {"agree": 2, "disagree": 0, "too_close_to_tell": 1}, "mean_difference": 0.0667, "mean_absolute_difference_as_percent_of_the_mean_size": 15.0, "mean_absolute_difference_in_changes_between_members_as_percent_of_their_mean_size": 24.9}, "r²SCAN-D4 against ωB97M-V": {"on_each_member's_sign": {"agree": 2, "disagree": 1}, "on_each_pair's_order": {"agree": 2, "disagree": 0, "too_close_to_tell": 1}, "mean_difference": 0.0833, "mean_absolute_difference_as_percent_of_the_mean_size": 20.8, "mean_absolute_difference_in_changes_between_members_as_percent_of_their_mean_size": 33.9}, "B2GP-PLYP-D3(BJ) against ωB97M-V": {"on_each_member's_sign": {"agree": 2, "disagree": 1}, "on_each_pair's_order": {"agree": 2, "disagree": 0, "too_close_to_tell": 1}, "mean_difference": 0.0633, "mean_absolute_difference_as_percent_of_the_mean_size": 8.6, "mean_absolute_difference_in_changes_between_members_as_percent_of_their_mean_size": 14.8}, "CCSD(T) against ωB97M-V": {"on_each_member's_sign": {"agree": 2, "disagree": 0, "too_close_to_tell": 1}, "on_each_pair's_order": {"agree": 2, "disagree": 0, "too_close_to_tell": 1}, "mean_difference": 0.01, "mean_absolute_difference_as_percent_of_the_mean_size": 6.4, "mean_absolute_difference_in_changes_between_members_as_percent_of_their_mean_size": 10.6}}}, {"quantity": "the threshold at 0 K of dissociative ionisation, in eV", "methods_and_checks": ["A threshold is the least energy that an electron has to bring for the parts at rest, with no barrier or resonance calculated, and a negative one means that the step gives out energy. Single points in PySCF, in a triple-zeta basis with diffuse functions (quadruple zeta for CCSD(T)), on ωB97X-D3(BJ) structures, with a shared spin–orbit shift and, unless the value is vertical, zero-point energy. A member may never have been made. Each ion has the lowest form that any start reached. Other isomers weren't searched for, and may lie lower. The check that follows covers only the members that are marked as within it. On 16 measured thresholds of dissociative ionisation (of halomethanes, three hydrides and three carbonyls), ωB97M-V is off by a mean of 0.25 eV (2.1%), which passes the limit of 3% that was set beforehand, as do its trends."], "members": [{"member": "e⁻ + Al(SH) → Al⁺ + SH + 2 e⁻", "ωB97M-V": 9.63, "PBE0-D3(BJ)": 9.91, "r²SCAN-D4": 9.97, "B2GP-PLYP-D3(BJ)": 9.74, "CCSD(T)": 9.86}, {"member": "e⁻ + Al(SH)2 → Al(SH)⁺ + SH + 2 e⁻", "ωB97M-V": 10.69, "PBE0-D3(BJ)": 10.86, "r²SCAN-D4": 10.89, "B2GP-PLYP-D3(BJ)": 10.74, "CCSD(T)": 10.84}, {"member": "e⁻ + Al(SH)3 → Al(SH)2⁺ + SH + 2 e⁻", "ωB97M-V": 11.06, "PBE0-D3(BJ)": 11.09, "r²SCAN-D4": 11.1, "B2GP-PLYP-D3(BJ)": 11.02, "CCSD(T)": 11.14}], "agreement": {"margin": 0.05, "all methods": {"on_each_member's_sign": {"agree": 3, "disagree": 0}, "on_each_pair's_order": {"agree": 3, "disagree": 0}}, "PBE0-D3(BJ) against ωB97M-V": {"on_each_member's_sign": {"agree": 3, "disagree": 0}, "on_each_pair's_order": {"agree": 3, "disagree": 0}, "mean_difference": 0.16, "mean_absolute_difference_as_percent_of_the_mean_size": 1.5, "mean_absolute_difference_in_changes_between_members_as_percent_of_their_mean_size": 17.5}, "r²SCAN-D4 against ωB97M-V": {"on_each_member's_sign": {"agree": 3, "disagree": 0}, "on_each_pair's_order": {"agree": 3, "disagree": 0}, "mean_difference": 0.193, "mean_absolute_difference_as_percent_of_the_mean_size": 1.8, "mean_absolute_difference_in_changes_between_members_as_percent_of_their_mean_size": 21.0}, "B2GP-PLYP-D3(BJ) against ωB97M-V": {"on_each_member's_sign": {"agree": 3, "disagree": 0}, "on_each_pair's_order": {"agree": 3, "disagree": 0}, "mean_difference": 0.04, "mean_absolute_difference_as_percent_of_the_mean_size": 0.6, "mean_absolute_difference_in_changes_between_members_as_percent_of_their_mean_size": 10.5}, "CCSD(T) against ωB97M-V": {"on_each_member's_sign": {"agree": 3, "disagree": 0}, "on_each_pair's_order": {"agree": 3, "disagree": 0}, "mean_difference": 0.153, "mean_absolute_difference_as_percent_of_the_mean_size": 1.5, "mean_absolute_difference_in_changes_between_members_as_percent_of_their_mean_size": 10.5}}}, {"quantity": "the threshold at 0 K of dissociative attachment, with the electron on what remains, in eV", "methods_and_checks": ["A threshold is the least energy that an electron has to bring for the parts at rest, with no barrier or resonance calculated, and a negative one means that the step gives out energy. Single points in PySCF, in a triple-zeta basis with diffuse functions (quadruple zeta for CCSD(T)), on ωB97X-D3(BJ) structures, with a shared spin–orbit shift and, unless the value is vertical, zero-point energy. A member may never have been made. Each ion has the lowest form that any start reached. Other isomers weren't searched for, and may lie lower. Thresholds of attachment aren't checked against measurements."], "members": [{"member": "e⁻ + Al(SH) → Al⁻ + SH", "ωB97M-V": 3.66, "PBE0-D3(BJ)": 3.32, "r²SCAN-D4": 3.22, "B2GP-PLYP-D3(BJ)": 3.56, "CCSD(T)": 3.46}, {"member": "e⁻ + Al(SH)2 → Al(SH)⁻ + SH", "ωB97M-V": 1.96, "PBE0-D3(BJ)": 1.99, "r²SCAN-D4": 2.06, "B2GP-PLYP-D3(BJ)": 2.03, "CCSD(T)": 1.93}, {"member": "e⁻ + Al(SH)3 → Al(SH)2⁻ + SH", "ωB97M-V": 1.95, "PBE0-D3(BJ)": 1.96, "r²SCAN-D4": 2.03, "B2GP-PLYP-D3(BJ)": 1.99, "CCSD(T)": 1.94}], "agreement": {"margin": 0.05, "all methods": {"on_each_member's_sign": {"agree": 3, "disagree": 0}, "on_each_pair's_order": {"agree": 2, "disagree": 0, "too_close_to_tell": 1}}, "PBE0-D3(BJ) against ωB97M-V": {"on_each_member's_sign": {"agree": 3, "disagree": 0}, "on_each_pair's_order": {"agree": 2, "disagree": 0, "too_close_to_tell": 1}, "mean_difference": -0.1, "mean_absolute_difference_as_percent_of_the_mean_size": 5.0, "mean_absolute_difference_in_changes_between_members_as_percent_of_their_mean_size": 21.6}, "r²SCAN-D4 against ωB97M-V": {"on_each_member's_sign": {"agree": 3, "disagree": 0}, "on_each_pair's_order": {"agree": 2, "disagree": 0, "too_close_to_tell": 1}, "mean_difference": -0.0867, "mean_absolute_difference_as_percent_of_the_mean_size": 8.2, "mean_absolute_difference_in_changes_between_members_as_percent_of_their_mean_size": 31.6}, "B2GP-PLYP-D3(BJ) against ωB97M-V": {"on_each_member's_sign": {"agree": 3, "disagree": 0}, "on_each_pair's_order": {"agree": 2, "disagree": 0, "too_close_to_tell": 1}, "mean_difference": 0.00333, "mean_absolute_difference_as_percent_of_the_mean_size": 2.8, "mean_absolute_difference_in_changes_between_members_as_percent_of_their_mean_size": 9.9}, "CCSD(T) against ωB97M-V": {"on_each_member's_sign": {"agree": 3, "disagree": 0}, "on_each_pair's_order": {"agree": 2, "disagree": 0, "too_close_to_tell": 1}, "mean_difference": -0.08, "mean_absolute_difference_as_percent_of_the_mean_size": 3.2, "mean_absolute_difference_in_changes_between_members_as_percent_of_their_mean_size": 11.1}}}]}